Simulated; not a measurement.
{"formula": "NaLiCd2F6", "space_group": "R3", "property": "relaxed structure and formation energy", "method": {"name": "r²SCAN", "program": "dft", "known_error": "On oxides and halides in our tests, it missed measured formation enthalpies by 0.07 eV per atom and volumes by 1% on average. Its competing phases and elements may have used any of our builds. Put on one zero, their energies agreed within 0.13 meV per atom in nine of ten, but about one magnetic run in fifty ended in another state."}, "notes": ["A learned potential took the relaxation's first steps, and DFT finished it. No distortion of lower symmetry was looked for, except any that an order of spins or orbitals brings, so the crystal may be unstable against one.", "The hull is built from a list of measured and predicted phases of these elements, in the same method. Most of those were relaxed by a learned potential and then loosely by DFT, which in a few left the potential's cell as it was.", "A label such as Cd1 counts that element's sites, in the structure's order.", "The formation energy is relative to bcc Na, bcc Li, hcp Cd and F₂ molecules.", "Our list of phases has no other structure of this formula, so none was compared.", "The gap of a halide in r²SCAN is typically 25 to 35% too narrow, by our tests."], "structure": {"cell": {"a": 5.544, "c": 14.63}, "sites": [["Na", "3a", 0, 0, 0], ["Li", "3a", 0, 0, 0.4947], ["Cd", "3a", 0, 0, 0.2852], ["Cd", "3a", 0, 0, 0.7891], ["F", "9b", -0.004, 0.7122, 0.3974], ["F", "9b", 0.0354, 0.3409, 0.5584]], "relaxed_in": "r²SCAN", "before_relaxation": {"source": "a calculated one from the Alexandria database", "space_group": "R3", "cell": {"a": 5.648, "c": 15.047}, "sites": [["Na", "3a", 0, 0, 0], ["Li", "3a", 0, 0, 0.4934], ["Cd", "3a", 0, 0, 0.2855], ["Cd", "3a", 0, 0, 0.7895], ["F", "9b", 0.001, 0.7136, 0.3953], ["F", "9b", 0.0313, 0.3422, 0.5561]]}}, "values": {"formation_energy_eV_per_atom": -2.677, "energy_above_hull_meV_per_atom": 45, "cohesive_energy_eV_per_atom": 3.68, "band_gap_eV": 4.37, "gap_is_direct": true, "least_direct_gap_eV": 4.37, "density_g_per_cm3": 4.72, "volume_Å3_per_atom": 12.98, "magnetic_order": "none", "dimensions_of_bonding": 3, "is_polar": true, "nearest_neighbours_Å": {"Li–F": 2.03, "Cd–F": 2.18, "Na–F": 2.19}, "neighbours": {"Na": "6 F (3 at 2.19 and 3 at 2.35 Å) [NaF₆ octahedron, angles 79 to 103°]", "Li": "6 F (3 at 2.03 and 3 at 2.13 Å) [LiF₆ octahedron, angles 80 to 101°]", "Cd1": "6 F (3 at 2.21 and 3 at 2.28 Å) [CdF₆ octahedron, angles 74 to 105°]", "Cd2": "6 F (3 at 2.18 and 3 at 2.29 Å) [CdF₆ octahedron, angles 79 to 106°]", "F1": "1 Li at 2.13 Å, 2 Cd at 2.18 and 2.28 Å and 1 Na at 2.19 Å", "F2": "1 Li at 2.03 Å, 2 Cd at 2.21 and 2.29 Å and 1 Na at 2.35 Å"}, "shortest_distances_of_other_pairs_Å": {"Li–Cd": 3.07, "Na–Cd": 3.09, "Na–Li": 3.98, "Cd–Cd": 3.99}, "lowest_mixture_of_other_formulas": [{"formula": "CdF2", "space_group": "Fm-3m", "share_of_atoms": 0.6, "formation_energy_eV_per_atom": -2.495, "structure_is_from": "the Materials Project"}, {"formula": "LiF", "space_group": "Fm-3m", "share_of_atoms": 0.2, "formation_energy_eV_per_atom": -3.171, "structure_is_from": "the Materials Project"}, {"formula": "NaF", "space_group": "Fm-3m", "share_of_atoms": 0.2, "formation_energy_eV_per_atom": -2.951, "structure_is_from": "the Materials Project"}], "energy_above_that_mixture_meV_per_atom": 45}, "notes_on_the_results": {"notes": ["Through its 6 F, Na shares a face with 1 Cd, edges with 3 Cd, and corners with 6 Li and 3 Cd. Through its 6 F, Li shares a face with 1 Cd, edges with 3 Cd, and corners with 6 Na and 3 Cd. Through its 6 F, Cd1 shares a face with 1 Li, edges with 3 Na, and corners with 3 Li and 6 Cd (Cd–F–Cd 125 to 131°). Through its 6 F, Cd2 shares a face with 1 Na, edges with 3 Li, and corners with 3 Na and 6 Cd (Cd–F–Cd 125 to 131°).", "No moments survive from a start with parallel spins.", "The band gap is direct, at Γ."]}, "run_times": {"relaxation_and_ground_state": ["The learned potential PET-MAD, first guess at the structure, which DFT may not use (10 atoms): 12 s on 4 vCPUs (Intel Xeon).", "r²SCAN single point, 2 runs (10 atoms): 9 s (4×4×4 k-mesh, spin-polarised) and 17 s (7×7×7 k-mesh) on 4 vCPUs (Intel Xeon).", "r²SCAN relaxation (10 atoms, 4×4×4 k-mesh, 5 steps): 9 s on 4 vCPUs (Intel Xeon).", "r²SCAN single point with band energies, 2 runs (10 atoms, 4×4×4 k-mesh): 4 s (bands at 3 k-points) and 11 s (bands at 88 k-points) on 4 vCPUs (Intel Xeon).", "Together these used 4.1 vCPU-minutes."]}}